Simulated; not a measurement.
{"formula": "BaAg2Zn3", "space_group": "C2/m", "property": "optical response and colour of a metal", "method": {"name": "r²SCAN", "program": "dft", "known_error": "In our tests on 21 metals, its reflectance near 633 nm missed the measured one by 4 percentage points in the median, but by 19 to 28 in copper, TiN and AuAl₂, and in an earlier test by 38 in VN."}, "notes": ["The spectrum is that of independent particles, without local fields or spin–orbit coupling. The free electrons' damping isn't calculated, but taken as 0.1 eV. The transitions between bands are smeared by 0.1 eV, and their lifetimes, which would smooth peaks and dips, are left out.", "A reflectance is a flat surface's at normal incidence, and the colour is that of its mirror reflection in daylight. They and ε are means over polarisations. The film is free-standing and has that mean ε, and the sunlight is AM1.5G. The sphere is far smaller than the wavelength, and a value for a range is a mean over photon energy.", "r²SCAN puts the filled d bands of Ag too high, so any transitions from them begin too low, in a true metal by some tenths of an eV.", "The lowest plasmon is taken as the first energy at which ε₁ rises through zero with an ε₂ under 2, or under 5 if that zero is sharp. The strongest peak of energy loss can lie far higher. Over 8 eV ε₁ often grazes zero, so the plasmon can be many eV wide, and another zero could have counted. Its energy hasn't been tested against measurement."], "structure": {"cell": {"a": 16.606, "b": 4.493, "c": 7.882, "beta": 114.85}, "sites": [["Ba", "4i", 0.1521, 0, 0.0853], ["Ag", "4i", 0.1693, 0, 0.6239], ["Ag", "4i", 0.4783, 0, 0.8055], ["Zn", "4i", 0.0042, 0, 0.3457], ["Zn", "4i", 0.3076, 0, 0.54], ["Zn", "4i", 0.4135, 0, 0.3679]], "relaxed_in": "r²SCAN", "starting_structure": "a calculated one from the Alexandria database"}, "values": {"unscreened_plasma_energy_of_free_electrons_eV": 4.24, "least_unscreened_plasma_energy_over_polarisations_eV": 2.2, "polarisation_of_plasmon_and_onset": "in the direction in which the crystal conducts best", "lowest_plasmon_eV": 8.23, "interband_onset_eV": null, "reflectance_percent": {"450 nm": 61, "550 nm": 68, "633 nm": 71, "650 nm": 71}, "permittivity_at_633_nm": {"ε1": -12, "ε2": 13}, "interband_ε2": {"0.5 eV": 92, "0.75 eV": 63, "1 eV": 42, "1.25 eV": 29, "1.5 eV": 22, "2 eV": 13, "3 eV": 7.0, "5 eV": 3.4}, "plasmonic_quality_−ε1/ε2_at_633_nm": 0.92, "colour_CIELAB": {"L*": 86, "a*": -1, "b*": 6, "C*": 6}, "sunlight_absorbed_by_an_opaque_piece_percent": 29, "daylight_through_a_10_nm_film_percent": 34, "width_of_hyperbolic_range_eV": 0.0, "absorption_of_a_small_sphere_in_water_um2_per_um3": {"400 to 700 nm": 23, "700 to 1350 nm": 3.6}, "mean_interband_ε2_from_800_to_2500_nm": 46}, "ground_state": {"method": "r²SCAN", "program": "dft", "energy_above_hull_meV_per_atom": 83, "magnetic_order": "none"}, "notes_on_the_results": {"notes": ["The free electrons' plasma energy is 4.24 eV (5.1 along b, 4.8 at 3° from a and 2.2 nearly perpendicular to the ab plane). The plasmon is given for light polarised in the direction in which the crystal conducts best. With the transitions between bands, the lowest plasmon lies at 8.23 eV, where that polarisation's ε₁ rises through zero and ε₂, with the free electrons' part, is 1.5.", "For light polarised in the direction in which the crystal conducts best, the ε₂ of the transitions between bands is already over 1 at 0.3 eV, the lowest energy that is looked at, so no onset is given. A clear window, in which it stays under 1 just above the plasmon, is looked for only where the plasmon lies under 5 eV.", "At 633 nm, by axis, ε is −17 + 16i along b, −15 + 7.4i at 11° from a and −3.9 + 16i at 36° from c. Depending on the polarisation, the reflectance runs from 56 to 81%, a contrast of 25 points.", "Between 0.5 and 5 eV, a small sphere of it in water absorbs with its most prominent peak at 4.44 eV, where its cross-section for each volume is 127 μm² per μm³ and ε is −2.3 + 2.4i for the polarisation that absorbs most. The sphere's plasmon needs ε₁ near −3.5 and a small ε₂.", "From 0.33 eV to 1.21 eV, ε₁ is negative for one polarisation and positive for another. But to count as hyperbolic it has to be larger in size than ε₂ in both, and no such range is 0.05 eV wide. Within that stretch it comes nearest at 0.64 eV, where ε is −86 + 99i at 3° from a and 8.7 + 51i nearly perpendicular to the ab plane.", "The remaining notes are on the crystal's structure and ground state.", "Another structure of this formula, one from Alexandria in space group Cmcm, lies 49 meV per atom below the crystal."]}, "run_times": {"this_property": ["r²SCAN single point with independent-particle optics (12 atoms, 240 k-points, 60-point k-mesh for the optics, 172 bands, k·p interpolation between the k-points): 26 s on 16 vCPUs (AMD EPYC)."]}}